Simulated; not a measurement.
{"formula": "Sr2RhSnO6", "space_group": "P2_1/c", "property": "altermagnetism and spin splitting", "method": {"name": "r²SCAN", "program": "dft", "known_error": "Its classing of a given order agreed with a second analysis for all 137 antiferromagnets in our tests, so it is as sure as the calculated order and structure."}, "notes": ["These values belong to the calculated collinear order, which may well not be the real one, and another order would have others.", "In the calculated order, spins are opposed in half of the Rh–Rh pairs at 5.64 Å and in all at 7.97 Å. The real crystal's pattern can be another.", "The values leave out spin–orbit coupling.", "The remaining notes are on the crystal's structure and ground state.", "The magnetic orders were compared without spin–orbit coupling, which is strong on Rh, and can change which is lowest.", "r²SCAN can choose the wrong magnetic order, or give one to a crystal that really has none."], "caution": "The crystal's structure or ground state is in some doubt; see the notes after the results.", "values": {"is_altermagnet": false, "largest_spin_moment_within_a_sphere_μB": 0.48, "best_other_order_less_best_altermagnet_meV_per_magnetic_atom": -7.9}, "structure": {"cell": {"a": 5.66, "b": 5.637, "c": 9.79, "beta": 125.53}, "sites": [["Sr", "4e", 0.2453, 0.0278, 0.7499], ["Rh", "2a", 0, 0, 0], ["Sn", "2d", 0.5, 0, 0.5], ["O", "4e", 0.1787, 0.2189, 0.4692], ["O", "4e", 0.2484, 0.7153, 0.4642], ["O", "4e", 0.3097, 0.0087, 0.2461]], "relaxed_in": "r²SCAN", "starting_structure": "a calculated one from the Alexandria database"}, "ground_state": {"method": "r²SCAN", "program": "dft", "energy_above_hull_meV_per_atom": 43, "magnetic_order": "antiferromagnetic"}, "notes_on_the_results": {"notes": ["It isn't an altermagnet, since a translation takes one spin's atoms to the other's, which makes the two spins' bands the same at every k-point. Of the orders that were searched, the best altermagnet lies 7.9 meV per Rh higher. That compares the best order of each sort on the structure and k-points of the search's rougher runs, and so leaves out what each gains by relaxing.", "The remaining notes are on the crystal's structure and ground state.", "The ground state's band edges weren't searched for again with spin–orbit coupling, so its gap with that may be too wide.", "Without a U, the gap in r²SCAN of a compound with moments on an open d shell can be several times too narrow."]}}